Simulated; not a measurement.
{"formula": "BiMnSe2I", "space_group": "C2/m", "property": "phonon spectrum", "method": {"name": "harmonic phonons by finite displacements in r²SCAN+rVV10", "program": "The DFT code for the forces and phonopy 4.13 for the interpolation, with our own scripts for the force constants and sums", "known_error": "In our tests of r²SCAN on magnetic insulators, mostly with a U, the highest optical frequency at Γ, without any longitudinal shift, was typically 1% from the measured one and at worst 35% (17 crystals), and the entropy, which lacks the spins' part, up to 22% too low (4)."}, "notes": ["The force constants are from frozen waves at 8 distinct wavevectors, on a superlattice that is at least 8 Å across.", "Its magnetic state has less symmetry than its space group, as has any distortion that comes with it, which can split modes, and where it makes two kinds of one named point, the softer is listed.", "The LO–TO splitting is from Born charges and ε∞ found by perturbation theory with PBEsol+U, on the crystal as relaxed in PBEsol+U, with a U of 3.9 eV on Mn, so the longitudinal modes and the highest frequency are less sure than the rest.", "The optical frequencies at Γ are without the shift of the longitudinal modes.", "The sums over the modes are given whether or not the crystal survives to each temperature, and leave out anharmonicity, thermal expansion and the spins' part.", "An instability between the calculated wavevectors could be missed, as could a weak one to a uniform strain.", "The Debye temperature is that of a Debye spectrum with the same mean frequency, and can lie far from the usual one, which rests on the sound waves.", "Wavevectors q are in the reciprocal axes of the conventional cell.", "The vibrations are calculated without spin–orbit coupling, which can shift them with such heavy atoms.", "The remaining notes are on the crystal's structure and ground state.", "Without spin–orbit coupling, the gap in r²SCAN+rVV10 of a compound of Pb, Bi or Po can be far wider than the real one, as it is in PbTe and Bi₂Te₃.", "With spin–orbit coupling a gap in r²SCAN+rVV10 is usually too narrow, so it needn't be nearer the real one than the gap without.", "r²SCAN+rVV10 can choose the wrong magnetic order, or give one to a crystal that really has none."], "caution": "Some of these results are doubtful; see the notes after them.", "structure": {"cell": {"a": 13.342, "b": 4.101, "c": 10.008, "beta": 91.6}, "sites": [["Bi", "4i", 0.2887, 0, 0.1916], ["Mn", "2a", 0, 0, 0], ["Mn", "2c", 0, 0, 0.5], ["Se", "4i", 0.0702, 0, 0.756], ["Se", "4i", 0.3642, 0, 0.9423], ["I", "4i", 0.363, 0, 0.5702]], "relaxed_in": "r²SCAN+rVV10", "starting_structure": "a calculated one from the Materials Project"}, "values": {"has_imaginary_modes": false, "highest_frequency_cm-1": 215, "optical_frequencies_at_gamma_cm-1": [35, 41, 47, 54, 58, 69, 71, 72, 80, 80, 97, 102, 106, 112, 115, 121, 137, 144, 147, 158, 159, 160, 167, 177, 187, 195, 200], "highest_longitudinal_frequency_at_gamma_cm-1": 215, "frequencies_at_zone_boundary_cm-1": {"q = (0, 0, 1/2)": [22, 25, 30, 34, 38, 41, 54, 60, 67, 71, 75, 80, 85, 102, 106, 106, 110, 115, 135, 136, 137, 145, 146, 160, 162, 169, 188, 194, 194, 210], "q = (1, 0, 0)": [32, 33, 35, 39, 46, 46, 53, 55, 67, 69, 73, 75, 76, 84, 100, 109, 124, 129, 132, 141, 141, 145, 154, 163, 168, 169, 188, 190, 196, 204], "q = (1, 0, 1/2)": [32, 33, 34, 34, 50, 52, 54, 61, 61, 67, 75, 75, 85, 90, 107, 112, 123, 124, 125, 135, 140, 142, 145, 160, 170, 180, 182, 187, 197, 204], "q = (1/2, 1/2, 1/2)": [40, 41, 49, 52, 59, 62, 63, 69, 71, 76, 81, 84, 98, 101, 108, 109, 115, 122, 126, 139, 140, 149, 156, 157, 160, 168, 174, 186, 188, 197], "q = (1/2, 1/2, 0)": [42, 43, 48, 55, 56, 60, 63, 64, 74, 79, 82, 84, 86, 99, 107, 111, 115, 115, 137, 141, 147, 153, 156, 158, 161, 165, 168, 186, 187, 197]}, "dispersion_cm-1": {"(ζ, 0, 0)": {"ζ = 0": [0, 0, 0, 35, 41, 50, 54, 58, 69, 71, 72, 80, 80, 102, 106, 107, 112, 121, 137, 137, 144, 147, 158, 159, 164, 177, 183, 187, 196, 203], "ζ = 1/2*": [20, 25, 34, 34, 44, 45, 54, 56, 61, 72, 75, 76, 79, 91, 105, 110, 117, 122, 138, 139, 144, 145, 154, 163, 165, 174, 185, 189, 196, 204], "ζ = 1": [32, 33, 35, 39, 46, 46, 53, 55, 67, 69, 73, 75, 76, 84, 100, 109, 124, 129, 132, 141, 141, 145, 154, 163, 168, 169, 188, 190, 196, 204]}, "(0, ζ, 0)": {"ζ = 0": [0, 0, 0, 35, 46, 47, 54, 57, 69, 72, 76, 80, 80, 97, 106, 112, 115, 121, 128, 144, 146, 158, 159, 160, 167, 177, 177, 187, 195, 200], "ζ = 1/2*": [42, 43, 49, 55, 57, 60, 65, 68, 69, 75, 84, 84, 86, 98, 101, 112, 117, 124, 129, 140, 150, 153, 153, 160, 161, 163, 169, 186, 187, 198], "ζ = 1": [32, 33, 35, 39, 46, 46, 53, 55, 67, 69, 73, 75, 76, 84, 100, 109, 124, 129, 132, 141, 141, 145, 154, 163, 168, 169, 188, 190, 196, 204]}, "(0, 0, ζ)": {"ζ = 0": [0, 0, 0, 35, 41, 47, 54, 67, 69, 71, 72, 80, 82, 102, 104, 106, 112, 115, 121, 137, 144, 147, 159, 159, 164, 171, 177, 187, 196, 213], "ζ = 1/4*": [14, 15, 24, 33, 41, 42, 54, 64, 68, 71, 75, 80, 83, 102, 104, 106, 113, 114, 124, 137, 144, 146, 150, 160, 163, 169, 186, 188, 196, 212], "ζ = 1/2": [22, 25, 30, 34, 38, 41, 54, 60, 67, 71, 75, 80, 85, 102, 106, 106, 110, 115, 135, 136, 137, 145, 146, 160, 162, 169, 188, 194, 194, 210]}}, "density_of_states": {"bin_width_cm-1": 20, "percent_of_modes": [1, 6, 15, 14, 9, 11, 8, 14, 9, 9, 2]}, "mean_frequency_cm-1": 110, "mean_frequency_by_element_cm-1": {"Bi": 74, "Mn": 125, "Se": 135, "I": 80}, "debye_temperature_of_the_mean_frequency_K": 210, "widest_gap_cm-1": 0, "zero_point_energy_meV_per_atom": 20.4, "vibrational_free_energy_meV_per_atom": {"50 K": 19, "100 K": 11, "200 K": -18, "298 K": -59, "600 K": -228, "1000 K": -513}, "vibrational_entropy_J_per_K_mol_atoms": {"50 K": 8.4, "100 K": 19.8, "200 K": 35.1, "298 K": 44.6, "600 K": 61.8, "1000 K": 74.5}, "isochoric_heat_capacity_J_per_K_mol_atoms": {"50 K": 12.5, "100 K": 19.9, "200 K": 23.5, "298 K": 24.3, "600 K": 24.8, "1000 K": 24.9}, "isochoric_specific_heat_at_298_K_J_per_g_K": 0.221, "mean_on_site_force_constant_N_per_m": {"Bi": 97, "Mn": 57, "Se": 94, "I": 55}, "rms_displacement_along_one_axis_at_298_K_Å": null, "rms_displacement_along_one_axis_at_0_K_Å": null, "rms_displacement_by_axis_at_298_K_Å": null}, "ground_state": {"method": "r²SCAN+rVV10", "program": "dft", "energy_above_hull_meV_per_atom": 4, "magnetic_order": "antiferromagnetic"}, "notes_on_the_results": {"notes": ["No mode is imaginary at the wavevectors that were calculated. Between them the interpolation dips to 17i cm⁻¹ in a few modes, which is probably its own error. Calculated directly at q = (1/6, 1/6, 0), where it gave 16i, the lowest mode is 23 cm⁻¹.", "The zone's boundary is listed only where a wave doubles the cell. The softest mode there has 65% of its kinetic energy on Bi and 29% on Se, and moves the atoms mostly along b. Bi moves furthest.", "The spectrum has no gap wider than 6 cm⁻¹.", "The displacements are unsettled and may be far off, and the sums at 50 to 200 K are less sure than the rest, since they rest on the longest waves, which the interpolation makes too soft.", "The forces are those of its calculated antiferromagnetic order at 0 K.", "The dispersion's lines are in the reciprocal axes of the conventional cell, and run from Γ up to the wave that doubles the primitive cell. A point with * is interpolated, which is least sure for the lowest branches, and can make a real mode imaginary. At ζ = 0 the longitudinal modes have their shift for that direction. On a superlattice under 10 Å across, a low mode with * can be off by half or more, as one was in our test of HfVGe. The moments make some equivalent directions unlike. Each line is only one of those, and its indices don't say which. Here the interpolation may well make the lowest modes too soft.", "The remaining notes are on the crystal's structure and ground state.", "The ground state's band edges weren't searched for again with spin–orbit coupling, so its gap with that may be too wide."]}, "run_times": {"this_property": ["r²SCAN+rVV10 single point, 167 runs (spin-polarised): from 22 s (20 atoms, 48 k-points) to 5.5 min (60 atoms, 18 k-points) on 16 vCPUs, summing to 3.8 h.", "PBEsol+U single point, 2 runs (20 atoms, spin-polarised): 9 s (24 k-points) and 25 s (72 k-points) on 16 vCPUs (AMD EPYC).", "PBEsol+U relaxation (20 atoms, 24 k-points, spin-polarised, 8 steps): 25 s on 16 vCPUs (AMD EPYC).", "PBEsol+U single point with band energies, 3 runs (20 atoms, 72 k-points, spin-polarised): from 42 s (bands at 45 k-points) to 73 s (bands at 106 k-points) on 16 vCPUs (AMD EPYC), summing to 2.9 min.", "PBEsol+U DFPT permittivity and Born charges with their ground state (20 atoms, 36 k-points, 120-point k-mesh for the density and further k-points of its own for the field's response, spin-polarised): 4.3 min on 32 vCPUs (AMD EPYC).", "phonopy, phonon spectrum and thermal properties from given force constants (10 atoms): 4 s on 4 vCPUs (Intel Xeon).", "phonopy, phonon density of states from given force constants (10 atoms): 2 s on 4 vCPUs (Intel Xeon).", "phonopy, phonon dispersion from given force constants (10 atoms): 2 s on 4 vCPUs (Intel Xeon).", "Together these used 64 vCPU-hours."]}}